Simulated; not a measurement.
{"formula": "VRu2Zn", "space_group": "Cmcm", "property": "orbital make-up of the electronic states", "method": {"name": "r²SCAN, with Löwdin's projections of the states", "program": "our DFT code", "known_error": "In our tests on 61 crystals, our DFT code and VASP agreed within 0.05 eV on a centre and 1 point on a share nine times in ten, but another choice of orbitals often changes a share by 10 to 60% of itself, and typically moves a centre by 0.1 eV, or by 0.3 for an early metal's d and 0.7 for a metal's p."}, "notes": ["Our DFT code projects the states on free atoms' orbitals, made orthogonal by Löwdin's method, and our own script averages over energy, so counts and shares are approximate.", "A shell's centre is the mean energy of the middle 80% of its filled states, over all its element's atoms, and its marks are the means around their 10% and 90% points. Its count includes its share of the bonds, so a formally empty shell has one too.", "In our tests against measurement (in arXiv:1505.05245 and arXiv:2007.11150), r²SCAN put the d states of Zn and Cd 1.6 to 3.2 eV too high.", "Energies are from the Fermi level, and states are counted down to −12 eV, or −17 for V 3d and Zn 3d. A shell may have gaps between its marks, so its centre is a mean and needn't be a level. Weight in a distant band can pull a mark far out, and the centre too.", "Densities of states are of both spins, and are converged to about 5%, except beside narrow peaks and in dips. Those at the Fermi level are averaged over about 0.1 eV, so beside a steep edge they take in its tail.", "The rest of the states lies in shells that aren't named, such as most elements' outer s, or in no orbital, as between the atoms. Most metals' empty p shells aren't projected on, so their neighbours' counts and shares take in part of that weight."], "caution": "The crystal's structure or ground state is in some doubt; see the notes after the results.", "structure": {"cell": {"a": 5.993, "b": 8.409, "c": 4.201}, "sites": [["V", "4c", 0, 0.1386, 0.25], ["Ru", "8g", 0.2421, 0.8795, 0.25], ["Zn", "4c", 0, 0.6258, 0.25]], "relaxed_in": "r²SCAN", "starting_structure": "a calculated one from the Alexandria database"}, "values": {"filled_shells": {"V 3d": {"electrons_per_atom": 3.8, "centre_eV": -2.52, "lower_mark_eV": -4.5, "upper_mark_eV": -0.7}, "Ru 4d": {"electrons_per_atom": 7.5, "centre_eV": -2.52, "lower_mark_eV": -4.9, "upper_mark_eV": -0.6}, "Zn 3d": {"electrons_per_atom": 9.9, "centre_eV": -7.04, "lower_mark_eV": -7.3, "upper_mark_eV": -6.1}}, "states_at_the_fermi_level_per_eV_per_atom": 0.69, "mean_states_per_eV_per_atom_in_ranges_from_the_fermi_level": {"−1.5 to 0 eV": 0.96, "−0.3 to 0 eV": 0.81, "0 to 0.3 eV": 0.41, "0 to 1.5 eV": 0.83}, "shares_at_the_fermi_level_percent": {"Ru 4d": 66, "V 3d": 17, "Zn 3d": 2, "the rest": 16}, "states_at_the_fermi_level_per_eV_per_atom_of_its_element": {"V 3d": 0.45, "Ru 4d": 0.9, "Zn 3d": 0.045}}, "ground_state": {"method": "r²SCAN", "program": "our DFT code", "energy_above_hull_meV_per_atom": 29, "magnetic_order": "none"}, "notes_on_the_results": {"notes": ["Within 1.5 eV of the Fermi level the density of states, per eV and atom and averaged over about 0.1 eV, is highest (1.95) at the upper end of that range. Within 1.5 eV of the Fermi level it is lowest (0.29) at +0.25 eV.", "The remaining notes are on the crystal's structure and ground state.", "Another structure of this formula, one from the Materials Project in space group Fm-3m, lies 9 meV per atom below the crystal."]}, "run_times": {"this_property": ["Our DFT code, r²SCAN single point with density of states (8 atoms, 441 k-points, 3,136-point k-mesh for the density of states): 33 s on 16 vCPUs (Intel Xeon)."]}}